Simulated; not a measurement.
{"defect": "a dangling bond on N, backed by three Ga", "passivant": "O in place of the N", "place": "1.0 Å into the GaN from interface 2, the N face, (000-1), of GaN under Si₃N₄", "stack": "Si₃N₄ on the polar faces of GaN", "series": ["one dangling bond's passivants (at H174, a dangling bond on N, backed by three Ga) in a stack of Si₃N₄ on the polar faces of GaN, by the passivant", "O in place of the N on the dangling bonds in a stack of Si₃N₄ on the polar faces of GaN", "O in place of the X (X is the site's own atom), at the dangling bond that H174 leaves in a stack of Si₃N₄ on the polar faces of Al₀.₂₅Ga₀.₇₅N, and in stacks of the same bonding, by the channel's share of Al"], "model": "The clean cell has 292 atoms and is 11.5 × 11.5 Å in the plane. It repeats 12 Å of GaN and 11 Å of amorphous Si₃N₄, with no vacuum. In the plane the GaN has r²SCAN's lattice constant (a = 3.184 Å). The film is one small network of about 3.0 g/cm³, which stands in for the glass. 10% of its atoms are H, which its band edges and permittivity leave out. Interface 1 has 13 Ga–N bonds to the film. Interface 2 has seven N–Si bonds to the film, with three threefold N atoms left unbonded to it. Both faces' bonding was chosen by counting electrons, to fill every bond and to offset the crystal's polarisation. In r²SCAN the highest filled level, which lies mostly on N in the film, is 0.4 eV over the channel's valence edge. The cell has one twofold N atom, five fourfold N atoms and one fivefold Si atom. The cell is one of 48 networks that were annealed by switching bonds under a model of springs, with 21 H atoms on chosen sorts of site. The learned potential PET-MAD relaxed the lowest, and r²SCAN chose among eight for a low energy, a clean gap, a small field in the channel and a usual density. The cell was aged until 47 anneals and pushes with PET-MAD proposed nothing that r²SCAN put 0.01 eV lower. r²SCAN then relaxed its atoms and its period. A real interface has many local structures, and this is only one.", "method": "Plane-wave PAW DFT in our DFT code, with waves that fade out about a cutoff of 510 eV and end at 561, the one k-point (¼, ¼, ¼) and 0.01 eV of Gaussian smearing. The meta-GGA r²SCAN and the screened hybrid HSE06 each relaxed all the atoms, at a fixed lattice. The learned potential PET-MAD, which knows no charge, relaxed 12 starts of the bare defect and 17 with the passivant, and proposed their forms. Rough neutral single points, and then the relaxed states' orbitals, suggested which charges could be stable with the Fermi level between about 0.0 and 4.7 eV on HSE06's scale below. No charge past ±4 was tried, nor past ±2 in a cell that differs from the clean one only by an O atom or an added H. r²SCAN relaxed the likeliest forms, and any that were built by rule, with the charge +1, 0 or −1 when bare and +1 or 0 with the passivant. HSE06 relaxed the lowest of them, and further starts. Each charge's lowest state was then solved again with a free spin and a search for lower electronic states. A charge counts only if it stays at the defect, and its periodic images are removed by this study's own solution of Komsa and Pasquarello's model for layered dielectrics. The single points are only of the charges that HSE06 holds. So small a cell can't show a shallow level. A layer's band edges are calculated apart, in the same functional on a k-mesh, and lined up by the potential at its inner atoms. They are the bulk material's, and lack a thin layer's confinement, though a monolayer's are those of the lone sheet. A crystal's have r²SCAN's shift from spin–orbit coupling, which nothing else has, and a glass's lie in the tails of its bands. No energy has vibrations or temperature.", "known_errors": "Against 10 measured activation energies of H₂'s reaction with dangling bonds and of the H's loss, with zero-point terms, HSE06 was 0.35 eV off on average (16% of their size). That missed our marks, but beat predicting no change between like cases. The others' mean misses were: HISS 0.36 eV (17%), r²SCAN 0.39 eV (18%). At the Si and Ge of a channel, its barriers counted from H₂ in the gas were on average 0.33 eV too low (21%), and its energies to free an H atom 0.48 eV too high (18%). Some of the measured barriers count from H₂ dissolved in the oxide, which could move that first error by 0.1 eV (6%) either way. Those are all in Si, SiGe, SiC or SiO₂, and no other material's, passivant's or step's energy was checked. r²SCAN's anharmonic X–H stretches were on average 2.6% from 12 measured ones, some of them on free surfaces. That failed our check, as it did no better between like cases than predicting no change. Against 10 measured levels of dangling bonds at Si and SiC under SiO₂, HSE06 was 0.58 eV off on average (28% of the gap). That failed our check, as it did no better between like cases than predicting no change. On Si its +1/0 levels were on average 0.31 eV too low (28%), and its 0/−1 levels 0.13 eV too high (12%). On SiC those of a C adatom over a second-layer C, which may not be the measured centre, were 2.01 eV too high (62%). On the hollow site, which was tried afterwards, its +1/0 level was 0.43 eV too low (13%), and its 0/−1 level 0.92 eV too high (28%). Against 46 measured levels of main-group defects in bulk crystals, placed in the middle of such stacks' channels, HSE06 gave a value for 43, and was 0.13 eV off on average (7% of the gap). That missed our marks, but beat predicting no change between like cases. Against 24 measured levels of transition metals placed likewise, HSE06 was 0.18 eV off on average (13% of the gap). That passed our check. Against 9 measured levels in insulators, which are less surely assigned, HSE06 gave a value for 7, and was 0.54 eV off on average (8% of the insulator's calculated gap), mostly too low. That missed our marks, but beat predicting no change between like cases. Against 36 measured valence offsets at insulators, HSE06 was 0.73 eV off on average (36% of their size), mostly too low. That missed our marks, but beat predicting no change between like cases. HSE06's isotropic hyperfine couplings were a median of 22% from 9 measured ones. That missed our marks, but beat predicting no change between like cases. This stack's HSE06 barrier for holes from amorphous Si₃N₄ into GaN, at its (0001) face, is 0.10 eV (23%) over the median of 4 laboratories' measurements, which span 1.6 eV. This stack's HSE06 barrier for holes from GaN into amorphous Si₃N₄, at its (000-1) face, is 0.51 eV (11% of the latter layer's calculated gap) under the median of 2 laboratories' measurements. At the nitride's K centre (a dangling bond on Si with three N behind it), HSE06 had the neutral's spin on that Si, as measured, at 6 of 6 sites, and the measured negative U at 2 of 6 sites (with no value at 1). The mean of its two levels was 1.22 eV too low (27% of the gap). This is no independent check. A 4×4 k-mesh moved r²SCAN's formation energies of seven defects by up to 0.03 eV (about 1%) in a stack on Si that is 12 Å wide, and a Si vacancy's by 0.18 eV (about 5%) in one of 11 Å. The search for forms had one round unless the method says two, and it can miss a lower one, above all in a glass. After one round, a harder search put some charge over 0.1 eV lower in r²SCAN in 18 of 70 random defects, by 0.55 eV on average (19% of those formation energies) and up to 1.3. After two, a third round did so in 8 of 50 others, by 0.47 eV on average (23% of those formation energies) and up to 1.0. A state with fewer than two unpaired electrons had our DFT code's light search for lower electronic states, and its standard one lowered none of 180 such states. In 139 defects, VASP's r²SCAN levels on the same structures differed by 0.02 eV on average (0.8% of the first layer's HSE06 gap). In 73 cases drawn at random, a wider search from another seed found a passivated form over 0.1 eV lower in r²SCAN for 21, by up to 3.44 eV (74% of its binding energy). In 69 cases, VASP's r²SCAN binding energy on the same structures differed by 0.03 eV on average (0.5%).", "notes": ["In HSE06 the valence band of amorphous Si₃N₄ reaches into the gap of GaN, to 0.28 eV, so a level or a Fermi level under that lies in that band.", "With the passivant: None of the other charges that were tried gave HSE06 a deep level in that range. This cell can't show a shallow level."], "conventions": "Edges, levels and orbitals count from each functional's own valence edge of GaN, where that layer comes nearest to the bare defect. A built-in field makes that edge vary with depth, which moves any energy that changes the charge. A binding energy is what it takes to remove the passivant, and a reaction energy is negative where passivation gives energy off. An energy at an edge or at mid-gap has the Fermi level there in GaN, and each defect in its lowest held charge. Atoms keep their numbers in the clean stack, added ones follow those, and z runs across the layers. Each near atom is at its periodic image nearest the defect, so a bond may cross the cell's edge. An IAO charge is an atom's charge in our DFT code's intrinsic atomic orbitals.", "band_edges_eV": {"HSE06": {"GaN": {"valence": 0.0, "conduction": 3.21}, "amorphous Si₃N₄": {"valence": 0.28, "conduction": 4.72}}, "HISS": {"GaN": {"valence": 0.0, "conduction": 4.06}, "amorphous Si₃N₄": {"valence": 0.21, "conduction": 5.49}}, "TASK": {"GaN": {"valence": 0.0, "conduction": 3.11}, "amorphous Si₃N₄": {"valence": 0.36, "conduction": 4.87}}, "r²SCAN": {"GaN": {"valence": 0.0, "conduction": 2.36}, "amorphous Si₃N₄": {"valence": 0.37, "conduction": 3.92}}, "G₀W₀ from HSE06, in the bulk crystal, on HSE06's scale, with no like correction to the defect's levels": {"known_error": "G₀W₀'s edges aren't shown to be better than the hybrids'. It has no vertex terms or vibrations, its gap of Si is 1.41 eV, or 26% over the 1.12 measured at room temperature, and a start from r²SCAN made seven crystals' gaps 6 to 15% narrower.", "GaN": {"valence": -0.8, "conduction": 3.11}}}, "reaction_energy_at_mid-gap_eV": {"exchanging atoms with O₂ molecules and N₂ molecules": {"HSE06": -4.07, "HISS": -4.14, "r²SCAN": -3.91}}, "effect on the gap of GaN": {"bare, it has a deep level in the gap; with the passivant, it is neutral across the gap": ["HSE06", "HISS", "r²SCAN"]}, "lowest_held_charges_as_the_Fermi_level_rises_through_that_gap": {"bare": {"HSE06": ["0", "−1"], "HISS": ["0", "−1"], "TASK": ["0", "−1"], "r²SCAN": ["0", "−1"]}, "passivated": {"HSE06": ["0"], "HISS": ["0"], "r²SCAN": ["0"]}}, "charge_transition_levels_eV": {"bare": {"0/−1": {"HSE06": 1.38, "HISS": 1.78, "TASK": 0.91, "r²SCAN": 0.92}}, "passivated": "No deep level was found."}, "agreement_of_the_functionals": {"all_give_the_reaction_with_the_elements_one_sign": true, "all_give_one_effect_on_the_gap": true}, "bare_at_mid-gap_in_HSE06": [{"charge": "−1", "net_spin_moment_mu_B": 0, "atoms": [{"atom": "N13", "bonds_angstrom": {"Ga26": 1.841, "Ga27": 1.842, "Ga29": 1.852}, "bond_angles_degrees": [111.8, 113.3, 115.3], "iao_charge": -0.93, "iao_charge_in_the_clean_stack": -0.83}], "largest_move_of_a_host_atom_angstrom": {"within 5 Å": 0.16, "beyond": 0.1}, "localised_orbitals": [{"eV": 0.96, "spin": "both", "filling": 1.0, "share_on_the_near_atoms": 0.86, "largest_shares": {"N13": 0.51, "N173": 0.12}}], "included_correction_for_periodic_images_eV": 0.11}], "passivated_in_HSE06": [{"charge": "0", "net_spin_moment_mu_B": 0, "atoms": [{"atom": "O293", "bonds_angstrom": {"Ga27": 1.883, "Ga26": 1.891, "Ga29": 1.904}, "bond_angles_degrees": [113.8, 115.8, 117.1], "iao_charge": -0.74}], "new_bonds_angstrom": {"Ga26–O293": 1.89, "Ga27–O293": 1.88, "Ga29–O293": 1.9}, "largest_move_of_a_host_atom_angstrom": {"within 5 Å": 0.09, "beyond": 0.07}, "included_correction_for_periodic_images_eV": 0.0, "near_atoms_angstrom": {"O293": [0.0, 0.0, 0.0], "Ga27": [-1.3, 1.27, 0.48], "Ga26": [-0.47, -1.78, 0.44], "Ga29": [1.81, 0.51, 0.29], "N44": [1.79, 0.52, 2.26], "Ga58": [0.04, 0.01, 2.96], "N41": [-0.45, -1.78, 2.35], "N42": [-1.31, 1.29, 2.39], "N10": [0.87, -2.89, -0.36], "N11": [-3.03, 0.74, -0.16], "N173": [0.21, 1.73, -2.66], "N14": [-0.88, 3.06, -0.05], "N246": [1.52, -1.05, -2.6], "N8": [-2.18, -2.33, -0.28], "N15": [2.21, 2.3, -0.27], "H161": [-1.02, 2.95, -1.04], "N3": [3.18, -0.69, -0.5]}}], "charges_tried_and_not_held_with_the_passivant": {"HSE06": {"+1": "the charge or a change of bonds went elsewhere in the stack"}, "r²SCAN": {"+1": "a hole lay in the stack's own filled states, wholly or in part"}}, "run_times": ["r²SCAN relaxation in our DFT code, 8 runs (291 to 292 atoms): 60 to 446 s each on 16 vCPUs (AMD EPYC).", "search of the defect's forms with the learned potential PET-MAD, 2 runs (291 atoms): 317 to 449 s each on 16 vCPUs (AMD EPYC).", "r²SCAN single point with a search for lower states in our DFT code, 5 runs (291 to 292 atoms): 124 to 2,299 s each on 16 vCPUs (AMD EPYC, Intel Xeon).", "r²SCAN rough single points on the proposed forms in our DFT code, 3 runs (291 atoms): 135 to 189 s each on 16 vCPUs (Intel Xeon).", "HSE06 relaxation in our DFT code, 4 runs (291 to 292 atoms): 374 to 2,087 s each on 16 vCPUs (AMD EPYC, Intel Xeon).", "HSE06 single point with a search for lower states in our DFT code, 2 runs (291 to 292 atoms): 599 to 1,400 s each on 32 vCPUs (AMD EPYC, Intel Xeon).", "HSE06 relaxation in our DFT code (291 atoms): 955 s on 32 vCPUs (Intel Xeon).", "HSE06 single point with a search for lower states in our DFT code, 2 runs (291 atoms): 35 to 41 s each on one H200.", "HISS single point with a search for lower states in our DFT code, 2 runs (291 atoms): 51 to 53 s each on one H200.", "HISS single point with a search for lower states in our DFT code (292 atoms): 620 s on 32 vCPUs (AMD EPYC).", "TASK single point with a search for lower states in our DFT code, 3 runs (291 to 292 atoms): 135 to 505 s each on 16 vCPUs (AMD EPYC, Intel Xeon).", "HSE06 relaxation in our DFT code (291 atoms): 74 s on one H100.", "HISS single point with a search for lower states in our DFT code (291 atoms): 55 s on one H100."]}